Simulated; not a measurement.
{"formula": "Sc4Rh2Au", "space_group": "R-3m", "property": "optical response and colour of a metal", "method": {"name": "r²SCAN", "program": "dft", "known_error": "In our tests on 21 metals, its reflectance near 633 nm missed the measured one by 4 percentage points in the median, but by 19 to 28 in copper, TiN and AuAl₂, and in an earlier test by 38 in VN."}, "notes": ["The spectrum is that of independent particles, without local fields or spin–orbit coupling. The free electrons' damping isn't calculated, but taken as 0.1 eV. The transitions between bands are smeared by 0.1 eV, and their lifetimes, which would smooth peaks and dips, are left out.", "A reflectance is a flat surface's at normal incidence, and the colour is that of its mirror reflection in daylight. They and ε are means over polarisations. The film is free-standing and has that mean ε, and the sunlight is AM1.5G. The sphere is far smaller than the wavelength, and a value for a range is a mean over photon energy. The dip is the lowest clear local minimum from 390 to 750 nm, and its place is only rough.", "The lowest plasmon is taken as the first energy at which ε₁ rises through zero with an ε₂ under 2, or under 5 if that zero is sharp. The strongest peak of energy loss can lie far higher. Over 8 eV ε₁ often grazes zero, so the plasmon can be many eV wide, and another zero could have counted. Its energy hasn't been tested against measurement."], "values": {"unscreened_plasma_energy_of_free_electrons_eV": 3.68, "least_unscreened_plasma_energy_over_polarisations_eV": 3.5, "polarisation_of_plasmon_and_onset": "none, as they are those of the mean ε", "lowest_plasmon_eV": 12.21, "interband_onset_eV": null, "reflectance_percent": {"450 nm": 34, "550 nm": 49, "633 nm": 55, "650 nm": 56}, "permittivity_at_633_nm": {"ε1": -3.7, "ε2": 16}, "dip_in_reflectance": {"wavelength_nm": 440, "reflectance_percent": 34}, "interband_ε2": {"0.5 eV": 41, "0.75 eV": 33, "1 eV": 36, "1.25 eV": 27, "1.5 eV": 22, "2 eV": 15, "3 eV": 9.5, "5 eV": 11}, "plasmonic_quality_−ε1/ε2_at_633_nm": 0.23, "colour_CIELAB": {"L*": 75, "a*": -1, "b*": 16, "C*": 16}, "sunlight_absorbed_by_an_opaque_piece_percent": 46, "daylight_through_a_10_nm_film_percent": 34, "width_of_hyperbolic_range_eV": 0.0, "absorption_of_a_small_sphere_in_water_um2_per_um3": {"400 to 700 nm": 19, "700 to 1350 nm": 5.8}, "mean_interband_ε2_from_800_to_2500_nm": 31}, "structure": {"cell": {"a": 4.583, "c": 22.228}, "sites": [["Sc", "6c", 0, 0, 0.1296], ["Sc", "6c", 0, 0, 0.3814], ["Rh", "6c", 0, 0, 0.2523], ["Au", "3a", 0, 0, 0]], "relaxed_in": "r²SCAN", "starting_structure": "a calculated one from the Alexandria database"}, "ground_state": {"method": "r²SCAN", "program": "dft", "energy_above_hull_meV_per_atom": 99, "magnetic_order": "none"}, "notes_on_the_results": {"notes": ["The free electrons' plasma energy is 3.68 eV (3.8 across c and 3.5 along c). The mean ε₁ first rises through zero at 0.76 eV, but with an ε₂ of 36 that is too damped to count as a plasmon. The lowest zero that is sharp, or has little loss, is the plasmon at 12.21 eV.", "Up to 8 eV, the mean ε₂ of the transitions between bands has a local peak of 14 at 3.7 eV. It is already over 1 at 0.3 eV, the lowest energy that is looked at, so no onset is given. A clear window, in which it stays under 1 just above the plasmon, is looked for only where the plasmon lies under 5 eV.", "At 633 nm, depending on the polarisation, it reflects 56% across c and 54% along c, a contrast of 2 points.", "Between 0.5 and 5 eV, a small sphere of it in water absorbs with its most prominent peak at 2.56 eV, where its cross-section for each volume is 27 μm² per μm³ and ε is −0.31 + 7.7i for the polarisation that absorbs most. By 5 eV that cross-section has risen further, to 47. The sphere's plasmon needs ε₁ near −3.5 and a small ε₂.", "From 4.60 eV to 4.90 eV, ε₁ is negative for one polarisation and positive for another, and that is the widest of several such stretches. But to count as hyperbolic it has to be larger in size than ε₂ in both, and no such range is 0.05 eV wide. Within that stretch it comes nearest at 4.68 eV, where ε is −0.57 + 9.8i across c and 0.44 + 9.8i along c."]}, "run_times": {"this_property": ["r²SCAN single point with independent-particle optics (7 atoms, 500 k-points, 119 bands, k·p interpolation between the k-points): 47 s on 4 vCPUs (AMD EPYC)."]}}